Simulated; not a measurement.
{"formula": "Pd3CuBe2", "space_group": "P4/mmm", "property": "electric field gradients and quadrupole couplings", "method": {"name": "r²SCAN", "program": "our DFT code", "known_error": "In our tests on 74 crystals, 83 quadrupole couplings of various elements lay typically 10% from the measured ones, and within 25% four times in five, though small ones can be far off."}, "notes": ["The gradients are for atoms at rest. Vzz is the tensor's principal value of largest size. A coupling is the size of eQVzz/h, for the isotope's tabulated quadrupole moment Q (Stone, IAEA, INDC(NDS)-0833, 2021). A site's number counts its element's sites in the structure's order."], "caution": "Some of these results are doubtful; see the notes after them.", "values": {"sites": {"Pd1": {"Vzz_1e21_V_per_m2": -0.46, "asymmetry": 0.0, "isotope": "105Pd", "quadrupole_coupling_size_MHz": 7.31, "highest_NQR_line_MHz": 2.19}, "Pd2": {"Vzz_1e21_V_per_m2": 3.12, "asymmetry": 0.0, "isotope": "105Pd", "quadrupole_coupling_size_MHz": 49.7, "highest_NQR_line_MHz": 14.9}, "Cu": {"Vzz_1e21_V_per_m2": 0.42, "asymmetry": 0.0, "Vzz_axis": "along c", "isotope": "63Cu", "quadrupole_coupling_size_MHz": 2.25, "highest_NQR_line_MHz": 1.12}, "Be": {"Vzz_1e21_V_per_m2": -0.02}}}, "structure": {"cell": {"a": 2.793, "c": 9.085}, "sites": [["Pd", "1a", 0, 0, 0], ["Pd", "2g", 0, 0, 0.3084], ["Cu", "1d", 0.5, 0.5, 0.5], ["Be", "2h", 0.5, 0.5, 0.1618]], "relaxed_in": "r²SCAN", "starting_structure": "a calculated one from the Open Quantum Materials Database"}, "ground_state": {"method": "r²SCAN", "program": "our DFT code", "energy_above_hull_meV_per_atom": 0, "magnetic_order": "none"}, "notes_on_the_results": {"notes": ["At Cu, a coarser mesh of k-points changes the gradient by 6%.", "By Löwdin's projections, Cu's d orbitals hold 9.78 electrons, and dxy + dx²−y² − (dxz + dyz)/2 − dz² is +0.02, with z along the axis of Vzz. These counts move charge from anions to cations, so they compare only between sites with like neighbours, and to about 0.03 electron. A positive imbalance makes Vzz more positive, but uneven p orbitals, which aren't counted, often outweigh it.", "The gradient at Pd1 and Pd2 is what is left of large parts that cancel. In our repeats of gradients over 0.3 × 10²¹ V/m² that passed our other checks, our DFT code's and VASP's sizes differed by over a quarter at 3 of 36 sites of Pd and 12 of 55 of Pt.", "At Pd1, Pd2 and Be, a coarser mesh of k-points may change the gradient by up to a quarter, or by 0.04 × 10²¹ V/m² where it is small.", "At Be the asymmetry comes out as 0.00, and 9Be's coupling and highest NQR line as 0.02 and 0.01 MHz. Only Vzz is given as a value, and it shows only that the gradient is near zero, since in a metal so small a one may be mostly the k-mesh's noise."]}, "run_times": {"this_property": ["Our DFT code, r²SCAN single point with electric field gradients (6 atoms, 5,292 k-points): 11 s on 16 vCPUs (Intel Xeon).", "Our DFT code, r²SCAN single point with electric field gradients (6 atoms, 2,560 k-points): 25 s on 4 vCPUs (Intel Xeon).", "Our DFT code, r²SCAN single point (6 atoms, 1,296 k-points): 21 s on 4 vCPUs (Intel Xeon).", "Together these used 6.0 vCPU-minutes."]}}